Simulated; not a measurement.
{"formula": "Sc12Ni6In", "space_group": "Im-3", "property": "Bader charges", "method": {"name": "r²SCAN, with Bader's analysis of the density", "program": "our DFT code", "known_error": "In our tests on over 100 crystals, our DFT code's and VASP's mean charges of an element differed by 0.01 e in the median, and by about 0.3 e at most, in perchlorates, where our DFT code's match a calculation with all the electrons."}, "notes": ["A Bader charge is not an oxidation state: in a salt it's usually smaller, and in an alloy it also counts how the atoms share the space.", "Our own script averages the atoms' charges, and gives any maximum of the density on a bond between two like atoms of a non-metal or metalloid to those atoms.", "Electrons between the atoms, as in an electride, count as an atom's unless the density has a maximum there."], "caution": "The crystal's structure or ground state is in some doubt; see the notes after the results.", "structure": {"cell": {"a": 9.019}, "sites": [["Sc", "24g", 0, 0.1896, 0.298], ["Ni", "12e", 0.1286, 0, 0.5], ["In", "2a", 0, 0, 0]], "relaxed_in": "r²SCAN", "starting_structure": "a calculated one from the Alexandria database"}, "values": {"mean_charges_e": {"Sc": 1.26, "Ni": -1.92, "In": -2.69}, "mean_basin_volumes_Å3": {"Sc": 14.1, "Ni": 24.4, "In": 42.1}, "electrons_outside_the_atoms_per_formula_unit": 0.96}, "ground_state": {"method": "r²SCAN", "program": "our DFT code", "energy_above_hull_meV_per_atom": 13, "magnetic_order": "ferromagnetic", "kind_of_order_is_decided_in_this_method": false}, "notes_on_the_results": {"notes": ["The density has maxima away from the nuclei, whose 0.96 electrons per formula unit belong to no atom.", "The basins leave out 2% of the cell, where the density is under 0.001 electrons per bohr³ or belongs to no atom.", "The remaining notes are on the crystal's structure and ground state.", "The magnetic order is undecided, since the lowest states are too close to rank with confidence. DFT often gives a metal weak moments that the real one lacks, so this one's may not be real."]}, "run_times": {"this_property": ["Our DFT code, r²SCAN single point with Bader charges (19 atoms, 256 k-points, spin-polarised): 50 s on 16 vCPUs (AMD EPYC)."]}}